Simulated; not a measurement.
{"formula": "BiScO3", "space_group": "C2/m", "property": "surface energy and band edges", "of": {"face": "(0 0 1)", "termination": "O, with Bi at 0.18 Å beneath it as cut"}, "method": {"name": "r²SCAN on a slab, with HSE06 for the band edges that are marked so", "program": "dft", "known_error": "In our tests on ten faces, ionisation energies were on average 0.4 eV off in HSE06 and 0.8 in r²SCAN, and up to 1.1 and 1.7 too low (MgO), and seven faces' affinities 0.3 and 0.4 eV off on average, and up to 0.9 and 1.2; the surface energy is untested."}, "notes": ["The cut breaks only long contacts, 18.2 Bi–O (2.70 Å) per nm², for the two new faces together.", "The slab is bare and stoichiometric. A learned potential (PET-OMat) chose its cut and starting positions, from which r²SCAN relaxed it, with its middle held. A reconstruction may have been missed.", "The remaining notes are on the crystal's structure and ground state.", "With spin–orbit coupling a gap in r²SCAN is usually too narrow, so it needn't be nearer the real one than the gap without."], "structure": {"cell": {"a": 11.039, "b": 3.971, "c": 6.573, "beta": 97.07}, "sites": [["Bi", "4i", 0.124, 0, 0.3504], ["Sc", "4i", 0.3658, 0, 0.0815], ["O", "4i", 0.1651, 0, 0.0093], ["O", "4i", 0.3167, 0, 0.3782], ["O", "4i", 0.4475, 0, 0.8021]], "relaxed_in": "r²SCAN", "starting_structure": "a calculated one from the Alexandria database", "slab": {"atoms": 30, "thickness_A": 19.6, "surface_cell": {"a": 3.97, "b": 5.87, "gamma": 109.8}}}, "values": {"surface_energy_J_per_m2": 0.53, "ionisation_energy_eV": 5.41, "electron_affinity_eV": 2.71, "ionisation_energy_hse06_eV": 5.8, "electron_affinity_hse06_eV": 2.49, "gap_at_face_eV": 2.7, "tensile_surface_stress_averaged_over_directions_N_per_m": 0.1, "outer_atoms_move_out_from_slab_middle_A": {"O": -0.08}}, "ground_state": {"method": "r²SCAN", "program": "dft", "energy_above_hull_meV_per_atom": 38, "magnetic_order": "none"}, "notes_on_the_results": {"notes": ["The values leave out spin–orbit coupling, which takes the crystal's gap from 2.70 to 2.48 eV, and can move both band edges.", "The remaining notes are on the crystal's structure and ground state.", "Another structure of this formula, one from the Materials Project in space group C2/c, lies 13 meV per atom below the crystal.", "Without spin–orbit coupling, a wide gap in r²SCAN of an oxide of Bi is typically within about 10% of the measured edge of absorption."]}, "run_times": {"this_property": ["The learned potential PET-OMat, first guess at the structure, which DFT may not use (10 atoms): 10 s on 4 vCPUs (AMD EPYC).", "The learned potential PET-OMat, screening and relaxations of candidate slabs, 4 runs (at most 128 atoms): from 39 s (1 face) to 7.6 min (16 faces) on 16 vCPUs (AMD EPYC), summing to 11 min.", "r²SCAN relaxation in a fixed cell, 6 runs (cell with vacuum): from 14 s (30 atoms, 15 k-points, 6 steps) to 42 s (90 atoms, 6 k-points, 7 steps) on 16 vCPUs, summing to 2.1 min.", "r²SCAN single point, 6 runs: from 14 s (10 atoms, 144 k-points) to 33 s (30 atoms, 8 k-points, cell with vacuum) on 4 vCPUs (Intel Xeon), summing to 2.2 min.", "r²SCAN single point, 6 runs (cell with vacuum): from 8 s (30 atoms, 24 k-points) to 26 s (90 atoms, 8 k-points) on 16 vCPUs, summing to 93 s.", "r²SCAN single point with band energies, 3 runs (cell with vacuum): from 19 s (40 atoms, 24 k-points, bands at 26 k-points) to 58 s (90 atoms, 8 k-points, bands at 17 k-points) on 16 vCPUs (AMD EPYC), summing to 1.8 min.", "r²SCAN single point with band energies, 2 runs (10 atoms, bands at 1 k-point): 6 s (72 k-points) and 6 s (48 k-points) on 4 vCPUs (AMD EPYC).", "HSE06 single point with band energies (10 atoms, 72 k-points, bands at 6 k-points): 14 s on 16 vCPUs (AMD EPYC).", "HSE06 single point, 3 runs (cell with vacuum): from 26 s (30 atoms, 8 k-points) to 64 s (60 atoms, 4 k-points) on 16 vCPUs, summing to 2.0 min.", "Together these used 5.1 vCPU-hours.", "These runs were for 3 cuts of its faces together."]}}